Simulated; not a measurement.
{"formula": "Ba2In2O5", "space_group": "Pmm2", "property": "surface energy and band edges", "of": {"face": "(0 0 1)", "terminations": ["half a plane of O, with In at 0.81 Å beneath it as cut", "half a plane of O, with Ba2O at 0.99 Å beneath it as cut"]}, "method": {"name": "r²SCAN on a slab", "program": "dft"}, "notes": ["The cut leaves half of one plane on each side, and a face that ends in a whole plane can have very different values.", "The cut breaks 19.7 Ba–O (2.64 to 3.16 Å) and 5.6 In–O (2.13 to 2.21 Å) bonds per nm², for the two new faces together.", "The slab's two sides differ, so its energy and stress are their means, and any pair of numbers is in the order of the terminations.", "The slab is bare and stoichiometric. A learned potential (PET-OMat) chose its cut.", "The remaining notes are on the crystal's structure and ground state.", "The gap of an oxide of Zn, Cd, In or tetravalent Sn in r²SCAN is often half the real one."], "caution": "Some of these results are doubtful; see the notes after them.", "structure": {"cell": {"a": 4.12, "b": 8.627, "c": 4.253}, "sites": [["Ba", "2g", 0, 0.2176, 0], ["In", "1c", 0.5, 0, 0.4905], ["In", "1d", 0.5, 0.5, 0.5727], ["O", "1a", 0, 0, 0.5058], ["O", "1b", 0, 0.5, 0.7631], ["O", "1c", 0.5, 0, 0.9905], ["O", "2h", 0.5, 0.2723, 0.4477]], "relaxed_in": "r²SCAN", "starting_structure": "a calculated one from the Alexandria database", "slab": {"atoms": 90, "thickness_A": 21.3, "surface_cell": {"a": 8.24, "b": 8.63, "gamma": 90.0}}}, "values": {"mean_surface_energy_J_per_m2": null, "ionisation_energy_eV": null, "electron_affinity_eV": null}, "ground_state": {"method": "r²SCAN", "program": "dft", "energy_above_hull_meV_per_atom": 60, "magnetic_order": "none"}, "notes_on_the_results": {"notes": ["As cut, the slab seems to have an electric field inside, from a polar cut or from charge that passes between its sides, and it wasn't relaxed. Another termination of this face needn't have one. Such a field tilts a slab's levels, and makes its energy depend on its thickness. So its figures are unreliable, and none is given as a value.", "The remaining notes are on the crystal's structure and ground state.", "Another structure of this formula, one from the Materials Project in space group Ima2, lies 59 meV per atom below the crystal."], "on_the_method": {"known_error": "None applies, since it gives no value."}}, "run_times": {"this_property": ["The learned potential PET-OMat, first guess at the structure, which DFT may not use (9 atoms): 7 s on 4 vCPUs (AMD EPYC).", "The learned potential PET-OMat, screening and relaxations of candidate slabs, 6 runs (at most 128 atoms): from 28 s (1 face) to 5.8 min (12 faces) on 16 vCPUs, summing to 12 min.", "r²SCAN single point, 30 runs: from 19 s (9 atoms, 1,404 k-points) to 9.4 min (90 atoms, 42 k-points, cell with vacuum) on 16 vCPUs, summing to 69 min.", "r²SCAN single point, 12 runs: from 14 s (9 atoms, 90 k-points) to 70 s (36 atoms, 15 k-points, cell with vacuum) on 4 vCPUs (Intel Xeon), summing to 6.5 min.", "r²SCAN relaxation in a fixed cell, 10 runs (cell with vacuum): from 21 s (36 atoms, 8 k-points, 9 steps) to 10 min (90 atoms, 20 k-points, 11 steps) on 16 vCPUs, summing to 22 min.", "r²SCAN single point with band energies, 2 runs (28 k-points, bands at 26 k-points, cell with vacuum): 2.0 min (45 atoms) and 2.7 min (54 atoms) on 16 vCPUs (Intel Xeon).", "r²SCAN single point with band energies, 2 runs (9 atoms, bands at 1 k-point): 12 s (75 k-points) and 18 s (120 k-points) on 4 vCPUs (Intel Xeon).", "HSE06 single point with band energies (9 atoms, 120 k-points, bands at 1 k-point): 27 s on 16 vCPUs (Intel Xeon).", "HSE06 single point, 3 runs (cell with vacuum): from 30 s (27 atoms, 8 k-points) to 1.9 min (36 atoms, 15 k-points) on 16 vCPUs, summing to 4.1 min.", "Together these used 30 vCPU-hours.", "These runs were for 10 cuts of its faces together."]}}